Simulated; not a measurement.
{"formula": "Sr3PtGe3", "space_group": "C2/m", "property": "relaxed structure and formation energy", "method": {"name": "r²SCAN", "program": "dft", "known_error": "On alloys and other crystals with few anions or none in our tests, it missed measured formation enthalpies by 0.05 eV per atom and volumes by 1.5% on average. Its competing phases and elements may have used any of our builds. Put on one zero, their energies agreed within 0.13 meV per atom in nine of ten, but about one magnetic run in fifty ended in another state."}, "notes": ["The values with spin–orbit coupling rest on a further run, with no atom moved. All the others leave it out.", "The hull is built from a list of measured and predicted phases of these elements, in the same method. Most of those were relaxed by a learned potential and then loosely by DFT, which in a few left the potential's cell as it was.", "In our tests the cohesive energies of 22 transition metals missed by 0.4 eV per atom on average, and a compound carries its elements' errors in proportion.", "The states at the Fermi level are averaged over about 0.1 eV.", "A label such as Sr1 counts that element's sites, in the structure's order.", "The formation energy is relative to fcc Sr (ferromagnetic in r²SCAN, unlike the real metal; the moments lower that metal by about 8 meV per Sr atom), fcc Pt and diamond Ge.", "Our list of phases has no other structure of this formula, so none was compared."], "values": {"formation_energy_eV_per_atom": -0.783, "energy_above_hull_meV_per_atom": 57, "cohesive_energy_eV_per_atom": 4.03, "band_gap_eV": 0.0, "states_at_fermi_level_per_eV_per_atom": 0.35, "unenhanced_sommerfeld_coefficient_mJ_per_K2_per_mol_of_atoms": 0.82, "density_g_per_cm3": 6.16, "volume_Å3_per_atom": 26.04, "magnetic_order": "none", "formation_energy_with_spin_orbit_eV_per_atom": -0.776, "band_gap_with_spin_orbit_eV": 0.0, "states_at_fermi_level_with_spin_orbit_per_eV_per_atom": 0.34, "dimensions_of_bonding": 3, "is_polar": false, "nearest_neighbours_Å": {"Pt–Ge": 2.56, "Ge–Ge": 2.62, "Sr–Ge": 3.17}, "neighbours": {"Sr1": "7 Ge at 3.24 to 3.62 Å, 4 Pt (1 at 3.30, 2 at 3.35 and 1 at 3.44 Å) and 4 Sr (1 at 3.68, 1 at 3.89 and 2 at 4.00 Å)", "Sr2": "7 Ge at 3.24 to 3.39 Å and 6 Sr at 3.81 to 4.09 Å", "Sr3": "6 Ge at 3.17 to 3.45 Å, 2 Pt at 3.30 Å and 6 Sr at 3.81 to 4.03 Å", "Pt": "4 Ge (2 at 2.56 and 2 at 2.65 Å) and 6 Sr (3 at 3.30, 2 at 3.35 and 1 at 3.44 Å)", "Ge1": "3 Pt (2 at 2.56 and 1 at 2.65 Å), 6 Sr at 3.17 to 3.62 Å and 3 Ge (2 at 3.47 and 1 at 3.59 Å)", "Ge2": "2 Ge at 2.62 and 2.64 Å (110° apart) and 7 Sr (4 at 3.24, 2 at 3.28 and 1 at 3.39 Å)", "Ge3": "1 Ge at 2.64 Å, 1 Pt at 2.65 Å (Ge–Ge–Pt 112°) and 7 Sr at 3.23 to 3.45 Å"}, "shortest_distances_of_other_pairs_Å": {"Pt–Pt": 3.89}, "lowest_mixture_of_other_formulas": [{"formula": "SrGe", "space_group": "Cmcm", "share_of_atoms": 0.571, "formation_energy_eV_per_atom": -0.721, "structure_is_from": "the Materials Project"}, {"formula": "SrPtGe", "space_group": "P2_13", "share_of_atoms": 0.429, "formation_energy_eV_per_atom": -0.996, "structure_is_from": "the Materials Project"}], "energy_above_that_mixture_meV_per_atom": 57}, "structure": {"cell": {"a": 11.485, "b": 4.572, "c": 14.802, "beta": 110.27}, "sites": [["Sr", "4i", 0.027, 0, 0.3844], ["Sr", "4i", 0.1023, 0, 0.921], ["Sr", "4i", 0.2417, 0, 0.2308], ["Pt", "4i", 0.2563, 0, 0.6078], ["Ge", "4i", 0.3336, 0, 0.4588], ["Ge", "4i", 0.3988, 0, 0.9238], ["Ge", "4i", 0.4561, 0, 0.766]], "relaxed_in": "r²SCAN", "before_relaxation": {"source": "a calculated one from the Alexandria database", "space_group": "C2/m", "cell": {"a": 11.547, "b": 4.589, "c": 14.931, "beta": 110.35}, "sites": [["Sr", "4i", 0.0273, 0, 0.3842], ["Sr", "4i", 0.1024, 0, 0.9212], ["Sr", "4i", 0.2427, 0, 0.2313], ["Pt", "4i", 0.2562, 0, 0.6081], ["Ge", "4i", 0.3362, 0, 0.4602], ["Ge", "4i", 0.3979, 0, 0.9236], ["Ge", "4i", 0.4555, 0, 0.7654]]}}, "notes_on_the_results": {"notes": ["DFT reaches this structure both by itself and after a learned potential has taken the relaxation's first steps. No distortion of lower symmetry was looked for, except any that an order of spins or orbitals brings, so the crystal may be unstable against one.", "No moments survive from a start with parallel spins."]}, "run_times": {"relaxation_and_ground_state": ["The learned potential PET-MAD, first guess at the structure, which DFT may not use (14 atoms): 13 s on 4 vCPUs (Intel Xeon).", "r²SCAN single point, 3 runs (14 atoms): from 22 s (108 k-points, light settings) to 25 s (36 k-points, spin-polarised) on 4 vCPUs (Intel Xeon), summing to 72 s.", "r²SCAN single point, 2 runs (14 atoms): 12 s (108 k-points, spin-polarised, light settings) and 13 s (288 k-points) on 16 vCPUs (AMD EPYC).", "r²SCAN relaxation, 2 runs (14 atoms): 12 s (48 k-points, 5 steps) and 19 s (120 k-points, 7 steps) on 16 vCPUs (AMD EPYC).", "r²SCAN single point with band energies (14 atoms, 144 k-points, bands at 182 k-points): 22 s on 16 vCPUs (AMD EPYC).", "r²SCAN single point with density of states (14 atoms, 64 k-points, 512-point k-mesh for the density of states): 19 s on 16 vCPUs (AMD EPYC).", "r²SCAN+SOC single point with density of states (14 atoms, 64 k-points, 512-point k-mesh for the density of states): 58 s on 16 vCPUs (AMD EPYC).", "Together these used 47 vCPU-minutes."]}}